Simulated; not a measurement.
{"formula": "Zn3Ga", "space_group": "P2_1/m", "property": "orbital make-up of the electronic states", "method": {"name": "r²SCAN, with Löwdin's projections of the states", "program": "our DFT code", "known_error": "In our tests on 61 crystals, our DFT code and VASP agreed within 0.05 eV on a centre and 1 point on a share nine times in ten, but another choice of orbitals often changes a share by 10 to 60% of itself, and typically moves a centre by 0.1 eV, or by 0.3 for an early metal's d and 0.7 for a metal's p."}, "notes": ["Our DFT code projects the states on free atoms' orbitals, made orthogonal by Löwdin's method, and our own script averages over energy, so counts and shares are approximate.", "A shell's centre is the mean energy of the middle 80% of its filled states, over all its element's atoms, and its marks are the means around their 10% and 90% points. Its count includes its share of the bonds, so a formally empty shell has one too.", "In our tests against measurement (in arXiv:1505.05245 and arXiv:2007.11150), r²SCAN put the d states of Zn and Cd 1.6 to 3.2 eV too high.", "Energies are from the Fermi level, and states are counted down to −17 eV. A shell may have gaps between its marks, so its centre is a mean and needn't be a level. Weight in a distant band can pull a mark far out, and the centre too.", "Densities of states are of both spins, and are converged to about 5%, except beside narrow peaks and in dips. Those at the Fermi level are averaged over about 0.1 eV, so beside a steep edge they take in its tail."], "caution": "Some of these results are doubtful; see the notes after them.", "structure": {"cell": {"a": 4.992, "b": 3.757, "c": 6.654, "beta": 90.07}, "sites": [["Zn", "2e", 0.1237, 0.25, 0.1412], ["Zn", "2e", 0.1247, 0.25, 0.6147], ["Zn", "2e", 0.6258, 0.25, 0.6168], ["Ga", "2e", 0.6252, 0.25, 0.1365]], "relaxed_in": "r²SCAN", "starting_structure": "a calculated one from the Open Quantum Materials Database"}, "values": {"filled_shells": {"Zn 3d": {"electrons_per_atom": 10.0, "centre_eV": -7.85, "lower_mark_eV": -8.4, "upper_mark_eV": -7.3}, "Ga 4s": {"electrons_per_atom": 1.5, "centre_eV": -6.48, "lower_mark_eV": -10.1, "upper_mark_eV": -2.0}, "Ga 4p": {"electrons_per_atom": 3.0, "centre_eV": -3.91, "lower_mark_eV": -8.5, "upper_mark_eV": -0.8}}, "states_at_the_fermi_level_per_eV_per_atom": 0.24, "mean_states_per_eV_per_atom_in_ranges_from_the_fermi_level": {"−1.5 to 0 eV": 0.27, "−0.3 to 0 eV": 0.25, "0 to 0.3 eV": 0.23, "0 to 1.5 eV": 0.27}, "shares_at_the_fermi_level_percent": {"Ga 4p": 36, "Ga 4s": 7, "Zn 3d": 2, "the rest": 55}, "states_at_the_fermi_level_per_eV_per_atom_of_its_element": {"Zn 3d": 0.007, "Ga 4s": 0.064, "Ga 4p": 0.35}}, "ground_state": {"method": "r²SCAN", "program": "our DFT code", "energy_above_hull_meV_per_atom": 53, "magnetic_order": "none"}, "notes_on_the_results": {"notes": ["Within 1.5 eV of the Fermi level the density of states, per eV and atom and averaged over about 0.1 eV, is highest (0.34) at the upper end of that range. Within 1.5 eV of the Fermi level it is lowest (0.23) at +0.15 eV.", "The rest of the states lies in shells that aren't named, such as most elements' outer s, or in no orbital, as between the atoms. At the Fermi level it is so large that the named shells are a poor description. Most metals' empty p shells aren't projected on, so their neighbours' counts and shares take in part of that weight."]}, "run_times": {"this_property": ["Our DFT code, r²SCAN single point with density of states (8 atoms, 420 k-points, 2,340-point k-mesh for the density of states): 15 s on 16 vCPUs (AMD EPYC)."]}}